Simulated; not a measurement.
{"formula": "Sc4Mg3Fe", "space_group": "P4/mmm", "property": "magnetocrystalline anisotropy and orbital moments", "method": {"name": "r²SCAN with spin–orbit coupling, in the projected form, by second variation, summed by tetrahedra", "program": "dft", "known_error": "On 20 ferromagnetic metals in our tests, given their measured structures and orders, it had the measured easy direction for 16 and the anisotropy constant within a factor of two for 10, but another order can reverse its sign. r²SCAN has no unique form for spins that can tilt. On 60 random magnets with small cells, in the DFT code but with smearing, older PAW data and coarser k-meshes, the spin–orbit part in its multicollinear form, which we trust less, differed from the projected form's by a median of 21%, and had the other sign for 6. In the projected form, second variation came within 10% of self-consistent runs for 56 of the 58 of those that had both."}, "notes": ["The anisotropy is for 0 K, and includes the dipolar energy. We haven't tested the orbital moments against measurements.", "An element's sites are numbered as they come in the structure.", "The remaining notes are on the crystal's structure and ground state.", "r²SCAN puts the magnetic metals Cr, Fe and Co too low in energy beside many of their compounds, so one that has been made can seem unstable, most of all where that element is among its competing phases.", "r²SCAN can give a metal moments that are too large, or that the real one lacks, and can choose the wrong order."], "caution": "The crystal's structure or ground state is in some doubt; see the notes after the results.", "structure": {"cell": {"a": 3.25, "c": 16.458}, "sites": [["Sc", "2g", 0, 0, 0.1354], ["Sc", "2g", 0, 0, 0.4079], ["Mg", "1c", 0.5, 0.5, 0], ["Mg", "2h", 0.5, 0.5, 0.2687], ["Fe", "1d", 0.5, 0.5, 0.5]], "relaxed_in": "r²SCAN", "starting_structure": "a calculated one from the Alexandria database"}, "values": {"anisotropy_constant_MJ_per_m3": 0.013, "anisotropy_energy_meV_per_magnetic_atom": 0.014, "easy_axis": "c", "direction_is_clear_of_the_k_point_error": true, "orbital_moments_μB": {"spins along c": {"Sc2": -0.002, "Fe": 0.051}, "spins along a": {"Sc2": -0.004, "Fe": 0.054}}}, "ground_state": {"method": "r²SCAN", "program": "dft", "energy_above_hull_meV_per_atom": 37, "magnetic_order": "antiferromagnetic", "kind_of_order_is_decided_in_this_method": false}, "notes_on_the_results": {"notes": ["In the calculated order, spins are parallel out to 16.25 Å, and opposed in all of the Fe–Fe pairs at 16.46 Å and in none at 16.57 Å. The real crystal's pattern can be another.", "Spin–orbit coupling is added to the collinear state by second variation. In r²SCAN the spin moments within atomic spheres are Sc1 ±0.04, Sc2 ±0.32, Fe ±2.22 μB. The magnetic atoms are taken to be those of Fe.", "The easy axis is c. Spins at right angles to it, along a, cost 0.0144 meV per magnetic atom more, so K = 0.0133 MJ/m³, to within about 0.0029 from the k-points and how they are summed.", "In meV per magnetic atom, the energy along a less that along c is made of +0.0301 from spin–orbit coupling in second variation with smearing, +0.0063 from removing the smearing and −0.0220 from the dipolar fields between the atoms (without a sample's shape). Half the change in each element's spin–orbit energy is Sc +0.0094, Mg +0.0008, Fe +0.0209. That splits what two elements cause together equally between them, and would add up to the first part if second order were exact.", "Orbital moments are means over a site's atoms, projected on orthogonalised (Löwdin) atomic orbitals, in second variation, and positive where parallel to the atom's spin.", "The dipolar part is summed over the spin density of the run without spin–orbit coupling. It leaves out each atom's field on itself, taking an atom to be all the points that lie nearest to it. With touching spheres as the atoms, it would be −0.0203 meV per magnetic atom, in place of −0.0220.", "In its projected form, r²SCAN sees the spin density only along the direction that is being tested, so a tilt of the spins away from that direction has no exchange field.", "The finest k-mesh has 1,296 points. The directions' energies are summed on it by tetrahedra, which have no smearing but converge more slowly with the k-mesh. The density, the spin and orbital moments and the elements' shares have a Gaussian smearing of 0.1 eV. The PAW data and the cutoff, of 561 eV, are the defaults of the DFT code.", "The remaining notes are on the crystal's structure and ground state.", "The magnetic order is undecided, since the lowest states are too close to rank with confidence."]}, "run_times": {"this_property": ["r²SCAN single point (16 atoms, 162 k-points, spin-polarised): 78 s on 8 vCPUs (Intel Xeon).", "NumPy and SciPy, dipolar sum over the spin density: 13 s on 8 vCPUs (Intel Xeon).", "r²SCAN single point with force-theorem magnetic anisotropy, continued from the converged state, 2 runs (16 atoms, 162 k-points, spin-polarised): 3.6 min and 9.6 min (1,296-point k-mesh for the non-self-consistent bands) on 8 vCPUs (Intel Xeon).", "Together these used 2.0 vCPU-hours."]}}